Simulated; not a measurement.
{"formula": "La2RuRh3P4", "space_group": "P-4m2", "property": "plasma frequency and Fermi velocity", "method": {"name": "r²SCAN", "program": "The DFT code and BoltzTraP2 26.3.1", "known_error": "In our tests on 28 metals, its plasma frequencies missed the measured ones by 13% in the median and were mostly too high, most of all in the magnets Fe and FeSn, at 1.7 and 2.6 times the measured."}, "notes": ["BoltzTraP2 interpolated the bands from 126 irreducible k-points. The sums over the Fermi surface are at 300 K, without spin–orbit coupling. The plasma frequency is Drude's, unscreened. All electrons are taken to have one mean free path λ, which isn't calculated. Correlations that make electrons heavier are left out."], "values": {"plasma_frequency_eV": 3.51, "rms_fermi_velocity_1e5_m_per_s": 4.34, "resistivity_times_mean_free_path_1e-16_ohm_m2": 18.7, "lowest_plasma_frequency_eV": 1.77, "highest_plasma_frequency_eV": 4.11, "resistivity_times_mean_free_path_along_best_axis_1e-16_ohm_m2": 13.7, "resistivity_times_mean_free_path_along_worst_axis_1e-16_ohm_m2": 66.1}, "structure": {"cell": {"a": 4.197, "c": 9.6}, "sites": [["La", "2g", 0, 0.5, 0.2611], ["Ru", "1a", 0, 0, 0], ["Rh", "1b", 0.5, 0.5, 0], ["Rh", "2g", 0, 0.5, 0.6101], ["P", "1c", 0.5, 0.5, 0.5], ["P", "1d", 0, 0, 0.5], ["P", "2g", 0, 0.5, 0.8695]], "relaxed_in": "r²SCAN", "starting_structure": "a calculated one from the Alexandria database"}, "ground_state": {"method": "r²SCAN", "program": "dft", "energy_above_hull_meV_per_atom": 5, "magnetic_order": "none"}, "notes_on_the_results": {"notes": ["The plasma frequency is 4.11 eV in the ab plane and 1.77 along c, with a root mean square of 3.51. On their own k-mesh, these sums have 0.42 states per eV and atom at the Fermi level.", "The resistivity times λ is 13.7 × 10⁻¹⁶ Ω m² in the ab plane and 66.1 along c, with a harmonic mean of 18.7."]}, "run_times": {"this_property": ["r²SCAN single point with band energies (10 atoms, 256 k-points, bands at 56 k-points): 23 s on 4 vCPUs (AMD EPYC).", "r²SCAN single point with band energies, 2 runs (10 atoms, 256 k-points): 14 s (bands at 126 k-points) and 24 s (bands at 320 k-points) on 16 vCPUs (AMD EPYC).", "BoltzTraP2, band interpolation and Boltzmann transport, 2 runs (10 atoms, 6 bands): 3 s (56 irreducible k-points) and 3 s (126 irreducible k-points) on 4 vCPUs (AMD EPYC).", "Together these used 12 vCPU-minutes."]}}